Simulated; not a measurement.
{"formula": "W2CoNi6", "space_group": "C2/m", "property": "magnetic ground state among collinear orders", "method": {"name": "r²SCAN", "program": "dft", "known_error": "On metals of V to Ni other than oxides and halides in our tests, it told rightly whether a magnet has a net moment or is an antiferromagnet in 82 of 96, made strong magnets' net moments 14% too large on average, and gave moments to 13 of 22 that have no magnetic order. Its competing phases and elements may have used any of our builds. Put on one zero, their energies agreed within 0.13 meV per atom in nine of ten, but about one magnetic run in fifty ended in another state."}, "notes": ["The moments are spins alone, and a site's is that within a sphere whose radius is about 0.4 of its atom's shortest bond.", "A label such as Ni1 counts that element's sites, in the structure's order.", "The values with spin–orbit coupling rest on a further run, with no atom moved and the spins started along c. All the others leave it out.", "r²SCAN puts the magnetic metals Cr, Fe and Co too low in energy beside many of their compounds, so one that has been made can seem unstable, most of all where that element is among its competing phases.", "Plain r²SCAN's moments in the antiferromagnetic metals that we tested were about right where the measured ones are large, but 1 to 2 μB too high where those are about 2 μB or less. Plain r²SCAN also gives moments, small or large, to many metals that have no magnetic order."], "caution": "Some of these results are doubtful; see the notes after them.", "values": {"magnetic_order": "antiferromagnetic", "kind_of_order_is_decided_in_this_method": true, "net_moment_μB_per_formula_unit": 0.0, "site_moments_μB": {"Co": [1.03, -1.03], "Ni1": [0.19, -0.19], "Ni2": [0.06, -0.06, 0.02, -0.02]}, "with_spin_orbit": {"sizes_of_spin_moments_μB": {"Co": 1.02, "Ni": {"from": 0.0, "to": 0.2}}}, "without_it_on_the_same_k_points": {"sizes_of_spin_moments_μB": {"Co": 1.03, "Ni": {"from": 0.0, "to": 0.21}}}, "list_of_orders": [{"order": "the ground state's order (spins opposed in half of the Co–Co pairs at 3.55 Å, 1/4 at 5.69 Å and all at 5.72 Å)", "energy_meV_per_magnetic_atom": -10.7}, {"order": "spins opposed in half of the Co–Co pairs at 3.55 Å, 1/4 at 5.69 Å and half at 5.72 Å", "energy_meV_per_magnetic_atom": -10.4}, {"order": "spins opposed in all of the Co–Co pairs at 3.55 Å, half at 5.69 Å and all at 5.72 Å", "energy_meV_per_magnetic_atom": -8.9}, {"order": "spins opposed in none of the Co–Co pairs at 3.55 Å, none at 5.69 Å and all at 5.72 Å", "energy_meV_per_magnetic_atom": -6.9}, {"order": "parallel spins (0.8 μB on Co)", "energy_meV_per_magnetic_atom": 0}]}, "structure": {"cell": {"a": 10.824, "b": 3.551, "c": 5.723, "beta": 109.01}, "sites": [["W", "4i", 0.4397, 0, 0.6785], ["Co", "2a", 0, 0, 0], ["Ni", "4i", 0.1088, 0, 0.669], ["Ni", "4i", 0.223, 0, 0.3331], ["Ni", "4i", 0.3329, 0, 0.0009]], "relaxed_in": "r²SCAN", "starting_structure": "a calculated one from the Alexandria database"}, "ground_state": {"method": "r²SCAN", "program": "dft", "energy_above_hull_meV_per_atom": 97}, "notes_on_the_results": {"notes": ["By their coarse meshes of k-points, the list's energies can be several meV off.", "Spins are opposed in half of the Co–Co pairs at 3.55 Å.", "This is the lowest state found from ten collinear starts. The list's distances and energies, per Co, are from rougher runs with fewer k-points, on the structure relaxed from parallel spins. With the two compared states relaxed and with the full k-points, this state lies 11.5 meV per Co below parallel spins. The list leaves out further states, from −3.9 up."]}}